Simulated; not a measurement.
{"formula": "RbCr2RhO8", "space_group": "C2/m", "property": "electric field gradients and quadrupole couplings", "method": {"name": "r²SCAN", "program": "dft", "known_error": "In our tests on 74 crystals, 83 quadrupole couplings of various elements lay typically 10% from the measured ones, and within 25% four times in five, though small ones can be far off."}, "notes": ["The gradients are for atoms at rest. Vzz is the tensor's principal value of largest size. A coupling is the size of eQVzz/h, for the isotope's tabulated quadrupole moment Q (Stone, IAEA, INDC(NDS)-0833, 2021). A site's number counts its element's sites in the structure's order."], "caution": "Some of these results are doubtful; see the notes after them.", "structure": {"cell": {"a": 8.485, "b": 5.496, "c": 8.045, "beta": 96.75}, "sites": [["Rb", "2a", 0, 0, 0], ["Cr", "4i", 0.3805, 0, 0.693], ["Rh", "2c", 0, 0, 0.5], ["O", "4i", 0.2316, 0, 0.5429], ["O", "4i", 0.3235, 0, 0.8754], ["O", "8j", 0.0077, 0.2503, 0.3226]], "relaxed_in": "r²SCAN", "starting_structure": "a calculated one from the Open Quantum Materials Database"}, "values": {"sites": {"Rb": {"Vzz_1e21_V_per_m2": -5.42, "asymmetry": 0.23, "Vzz_axis": "at 34° to its shortest bond (to O)", "isotope": "87Rb", "quadrupole_coupling_size_MHz": 17.5, "highest_NQR_line_MHz": 8.82}, "Cr": {"Vzz_1e21_V_per_m2": 1.67, "asymmetry": 0.43, "isotope": "53Cr", "quadrupole_coupling_size_MHz": 6.05, "highest_NQR_line_MHz": 3.12}, "Rh": {"Vzz_1e21_V_per_m2": -3.66, "asymmetry": 0.19}, "O1": {"Vzz_1e21_V_per_m2": 5.05, "asymmetry": 0.76, "isotope": "17O", "quadrupole_coupling_size_MHz": 3.13, "highest_NQR_line_MHz": 0.861}, "O2": {"Vzz_1e21_V_per_m2": -2.06, "asymmetry": 0.96, "isotope": "17O", "quadrupole_coupling_size_MHz": 1.27, "highest_NQR_line_MHz": 0.339}, "O3": {"Vzz_1e21_V_per_m2": 7.7, "asymmetry": 0.34, "isotope": "17O", "quadrupole_coupling_size_MHz": 4.76, "highest_NQR_line_MHz": 1.4}}}, "ground_state": {"method": "r²SCAN", "program": "dft", "energy_above_hull_meV_per_atom": 0, "magnetic_order": "none"}, "notes_on_the_results": {"notes": ["Where the asymmetry is near 1, Vzz's sign and axis say little.", "The remaining notes are on the crystal's structure and ground state.", "The crystal's relaxation began in space group P-1 with 12 atoms in the primitive cell, and ended within 0.03 Å of the higher symmetry of space group C2/m.", "In our tests on compounds of Rh, Ir, Pd, Pt or Au with oxygen or a halogen, so narrow a gap in r²SCAN was typically 45 to 65% narrower than HSE06's, which may itself be too wide."]}, "run_times": {"this_property": ["r²SCAN single point with electric field gradients (12 atoms, 224 k-points): 8 s on 16 vCPUs (AMD EPYC)."]}}